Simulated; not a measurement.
{"formula": "Mo12FeSi3", "space_group": "Pmmm", "property": "electric field gradients and quadrupole couplings", "method": {"name": "r²SCAN", "program": "dft", "known_error": "In our tests on 74 crystals, none a known magnet or with a U, 83 quadrupole couplings lay typically 10% from the measured ones, but small ones can be far off, and in four salts with nearly degenerate d orbitals Fe's Mössbauer splittings were mostly 1.6 to 3 times too large."}, "notes": ["The gradients are for atoms at rest. Vzz is the tensor's principal value of largest size. A coupling is the size of eQVzz/h, for the isotope's tabulated quadrupole moment Q (Stone, IAEA, INDC(NDS)-0833, 2021). A site's number counts its element's sites in the structure's order.", "The gradients are those of the magnetic state, whose order, uneven filling of the orbitals or slight distortion can give a site a gradient or an asymmetry that the structure's symmetry forbids. Where it makes a site's atoms differ, the largest is given. An NQR line leaves out the hyperfine field of that order, which would split it.", "The remaining notes are on the crystal's structure and ground state.", "r²SCAN puts the magnetic metals Cr, Fe and Co too low in energy beside many of their compounds, so one that has been made can seem unstable, most of all where that element is among its competing phases.", "r²SCAN can give a metal moments that are too large, or that the real one lacks, and can choose the wrong order."], "caution": "Some of these results are doubtful; see the notes after them.", "values": {"sites": {"Mo1": {"Vzz_1e21_V_per_m2": 6.8, "asymmetry": 0.97, "isotope": "95Mo", "quadrupole_coupling_size_MHz": 3.62, "highest_NQR_line_MHz": 0.961}, "Mo2": {"Vzz_1e21_V_per_m2": 5.5, "asymmetry": 0.07, "Vzz_axis": "along b (towards a neighbouring Mo)", "isotope": "95Mo", "quadrupole_coupling_size_MHz": 2.93, "highest_NQR_line_MHz": 0.877}, "Mo3": {"Vzz_1e21_V_per_m2": 7.14, "asymmetry": 0.87, "Vzz_axis": "along c (towards a neighbouring Mo)", "isotope": "95Mo", "quadrupole_coupling_size_MHz": 3.8, "highest_NQR_line_MHz": 1.03}, "Mo4": {"Vzz_1e21_V_per_m2": 4.93, "asymmetry": 0.01, "Vzz_axis": "along c (towards a neighbouring Mo)", "isotope": "95Mo", "quadrupole_coupling_size_MHz": 2.62, "highest_NQR_line_MHz": 0.787}, "Mo5": {"Vzz_1e21_V_per_m2": 6.5, "asymmetry": 0.47, "Vzz_axis": "towards a neighbouring Mo", "isotope": "95Mo", "quadrupole_coupling_size_MHz": 3.46, "highest_NQR_line_MHz": 0.998}, "Fe": {"Vzz_1e21_V_per_m2": null}, "Si1": {"Vzz_1e21_V_per_m2": 0.14, "asymmetry": 0.99}, "Si2": {"Vzz_1e21_V_per_m2": -0.01}}}, "structure": {"cell": {"a": 4.89, "b": 4.891, "c": 9.788}, "sites": [["Mo", "2m", 0, 0.2482, 0], ["Mo", "2n", 0, 0.2501, 0.5], ["Mo", "2s", 0.5, 0, 0.1256], ["Mo", "2s", 0.5, 0, 0.3749], ["Mo", "4x", 0.2489, 0.5, 0.2505], ["Fe", "1f", 0.5, 0.5, 0], ["Si", "1h", 0.5, 0.5, 0.5], ["Si", "2q", 0, 0, 0.2493]], "relaxed_in": "r²SCAN", "starting_structure": "a calculated one, made by putting other elements into a structure from the Materials Project or the Crystallography Open Database and relaxing it with the learned potential PET-OMat"}, "ground_state": {"method": "r²SCAN", "program": "dft", "energy_above_hull_meV_per_atom": 16, "magnetic_order": "antiferromagnetic"}, "notes_on_the_results": {"notes": ["In 10²¹ V/m², Vzz comes out as −0.09 (asymmetry 0.33) at Fe. That isn't given as a value, since it changes much with the k-points.", "By Löwdin's projections, Mo1's d orbitals hold 5.36 electrons, and dxy + dx²−y² − (dxz + dyz)/2 − dz² is 0.00, with z along the axis of Vzz; Mo3's d orbitals hold 5.36 electrons, and dxy + dx²−y² − (dxz + dyz)/2 − dz² is 0.00, with z along the axis of Vzz; Mo5's d orbitals hold 5.37 electrons, and dxy + dx²−y² − (dxz + dyz)/2 − dz² is +0.02, with z along the axis of Vzz. These counts move charge from anions to cations, so they compare only between sites with like neighbours, and to about 0.03 electron. A positive imbalance makes Vzz more positive, but uneven p orbitals, which aren't counted, often outweigh it.", "At Si1 and Si2, a coarser mesh of k-points may change the gradient by up to a quarter, or by 0.04 × 10²¹ V/m² where it is small.", "At Si2 the asymmetry comes out as 0.67. Only Vzz is given as a value, and it shows only that the gradient is near zero, since in a metal so small a one may be mostly the k-mesh's noise.", "Where the asymmetry is near 1, Vzz's sign and axis say little."]}, "run_times": {"this_property": ["r²SCAN single point with electric field gradients, 2 runs (32 atoms, spin-polarised): 35 s (147 k-points) and 69 s (243 k-points) on 16 vCPUs (AMD EPYC).", "r²SCAN single point (32 atoms, 192 k-points, spin-polarised): 84 s on 16 vCPUs (AMD EPYC).", "Together these used 50 vCPU-minutes."]}}